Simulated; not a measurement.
{"formula": "Tl3Sc2PaS6", "space_group": "C2/m", "property": "magnetic ground state among collinear orders", "method": {"name": "r²SCAN+rVV10", "program": "dft", "known_error": "On compounds of Ce, Yb and the actinides in our tests, it told rightly whether a magnet has a net moment or is an antiferromagnet in 29 of 41, and gave moments to 30 of 43 that have no magnetic order. Its competing phases and elements may have used any of our builds. Put on one zero, their energies agreed within 0.13 meV per atom in nine of ten, but about one magnetic run in fifty ended in another state."}, "notes": ["The moments are spins alone, and a site's is that within a sphere whose radius is about 0.4 of its atom's shortest bond.", "The values with spin–orbit coupling rest on a further run, with no atom moved and the spins started along c. All the others leave it out.", "The polarisation is averaged over about 0.1 eV.", "Few compounds of Pa have been made, so a missing competing phase is likelier than usual.", "A partly filled 5f shell has several states in r²SCAN, and a calculation can end in one that is up to 0.1 eV per atom above the lowest, with another gap and another ranking of the magnetic orders.", "The moments on protactinium are the spins alone, without the orbital moment, which opposes the spin and is usually as large or larger. The real moments on protactinium, and their order, may be quite different, or they may vanish.", "r²SCAN+rVV10 can give a metal moments that are too large, or that the real one lacks, and can choose the wrong order."], "caution": "Some of these results are doubtful; see the notes after them.", "structure": {"cell": {"a": 6.598, "b": 11.428, "c": 8.215, "beta": 105.7}, "sites": [["Tl", "2a", 0, 0, 0], ["Tl", "4g", 0, 0.3339, 0], ["Sc", "4h", 0, 0.1667, 0.5], ["Pa", "2d", 0, 0.5, 0.5], ["S", "4i", 0.2149, 0, 0.6832], ["S", "8j", 0.2352, 0.3267, 0.6836]], "relaxed_in": "r²SCAN+rVV10", "starting_structure": "a calculated one from the Alexandria database"}, "values": {"magnetic_order": "ferromagnetic", "kind_of_order_is_decided_in_this_method": false, "net_moment_μB_per_formula_unit": 1.24, "magnetisation_T": 0.049, "site_moments_μB": {"Sc": 0.03, "Pa": 0.86}, "spin_polarisation_at_fermi_level_percent": 15, "with_spin_orbit": {"sizes_of_spin_moments_μB": {"Pa": 0.69}, "net_spin_moment_μB_per_formula_unit": 0.92}, "without_it_on_the_same_k_points": {"sizes_of_spin_moments_μB": {"Pa": 0.85}, "net_spin_moment_μB_per_formula_unit": 1.1}, "list_of_orders": [{"order": "parallel spins", "energy_meV_per_magnetic_atom": 0}, {"order": "spins opposed in none of the Pa–Pa pairs at 6.60 Å and all at 8.21 Å", "energy_meV_per_magnetic_atom": 1.7}, {"order": "spins opposed in 2/3 of the Pa–Pa pairs at 6.60 Å and none at 8.21 Å", "energy_meV_per_magnetic_atom": 9.1}, {"order": "spins opposed in 2/3 of the Pa–Pa pairs at 6.60 Å and all at 8.21 Å", "energy_meV_per_magnetic_atom": 10.7}]}, "ground_state": {"method": "r²SCAN+rVV10", "program": "dft", "energy_above_hull_meV_per_atom": 63}, "notes_on_the_results": {"notes": ["By their coarse meshes of k-points, the list's energies can be several meV off.", "The magnetic order is undecided, since the lowest states are too close to rank with confidence. One of them has opposed spins and no net moment, and the values are for another.", "This is the lowest state found from eight collinear starts. The list's distances and energies, per Pa, are from rougher runs with fewer k-points, on the structure relaxed from parallel spins. With the two compared states relaxed and with the full k-points, the best other state lies 2.7 meV per Pa higher. The list leaves out the state without moments, which lies at +205.", "r²SCAN puts the filled 5f levels of protactinium too high and the empty ones too low, which can close a gap, and then makes its magnetic order and spin polarisation unreliable.", "Spin–orbit coupling takes the ground state's density of states at the Fermi level from 0.36 to 0.64 per eV per atom. So large a change may come from a sharp peak, and is then unreliable."]}}